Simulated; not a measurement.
{"formula": "Co2NiGa8", "space_group": "Cmmm", "property": "electric field gradients and quadrupole couplings", "method": {"name": "r²SCAN", "program": "our DFT code", "known_error": "In our tests on 74 crystals, 83 quadrupole couplings of various elements lay typically 10% from the measured ones, and within 25% four times in five, though small ones can be far off."}, "notes": ["The gradients are for atoms at rest. Vzz is the tensor's principal value of largest size. A coupling is the size of eQVzz/h, for the isotope's tabulated quadrupole moment Q (Stone, IAEA, INDC(NDS)-0833, 2021). A site's number counts its element's sites in the structure's order.", "The gradient at Ni is less sure than the known error says. In our repeats of gradients over 0.3 × 10²¹ V/m² that passed our other checks, our DFT code's and VASP's sizes differed by over a quarter at 17 of 48 sites of Ni and 12 of 44 of Ir, against 4% of all others.", "The remaining notes are on the crystal's structure and ground state.", "r²SCAN puts the magnetic metals Cr, Fe and Co too low in energy beside many of their compounds, so one that has been made can seem unstable, most of all where that element is among its competing phases."], "caution": "Some of these results are doubtful; see the notes after them.", "structure": {"cell": {"a": 8.021, "b": 10.56, "c": 4.055}, "sites": [["Co", "4i", 0, 0.2475, 0], ["Ni", "2a", 0, 0, 0], ["Ga", "4j", 0, 0.1293, 0.5], ["Ga", "4j", 0, 0.3816, 0.5], ["Ga", "8p", 0.2411, 0.3754, 0]], "relaxed_in": "r²SCAN", "starting_structure": "a calculated one from the Alexandria database"}, "values": {"sites": {"Co": {"Vzz_1e21_V_per_m2": 0.65, "asymmetry": 0.29, "isotope": "59Co", "quadrupole_coupling_size_MHz": 6.57, "highest_NQR_line_MHz": 1.4}, "Ni": {"Vzz_1e21_V_per_m2": 3.45, "asymmetry": 0.85, "isotope": "61Ni", "quadrupole_coupling_size_MHz": 13.5, "highest_NQR_line_MHz": 7.52}, "Ga1": {"Vzz_1e21_V_per_m2": 16.0, "asymmetry": 0.65, "Vzz_axis": "along a", "isotope": "69Ga", "quadrupole_coupling_size_MHz": 66.0, "highest_NQR_line_MHz": 35.3}, "Ga2": {"Vzz_1e21_V_per_m2": 9.59, "asymmetry": 0.11, "Vzz_axis": "along a", "isotope": "69Ga", "quadrupole_coupling_size_MHz": 39.7, "highest_NQR_line_MHz": 19.9}, "Ga3": {"Vzz_1e21_V_per_m2": 12.1, "asymmetry": 0.93, "Vzz_axis": "along c", "isotope": "69Ga", "quadrupole_coupling_size_MHz": 49.9, "highest_NQR_line_MHz": 28.3}}}, "ground_state": {"method": "r²SCAN", "program": "our DFT code", "energy_above_hull_meV_per_atom": 67, "magnetic_order": "none"}, "notes_on_the_results": {"notes": ["By Löwdin's projections, Ga1's p orbital along the axis of Vzz holds 0.51 electrons, and the two across it 0.81 each on average; Ga2's p orbital along the axis of Vzz holds 0.60 electrons, and the two across it 0.74 each on average; Ga3's p orbital along the axis of Vzz holds 0.56 electrons, and the two across it 0.76 each on average. These counts move charge from anions to cations, so they compare only between sites with like neighbours, and to about 0.03 electron. In our tests such counts followed large changes of a gradient, but not always those of about 10%.", "At Co and Ni, a coarser mesh of k-points may change the gradient by up to a quarter, or by 0.04 × 10²¹ V/m² where it is small.", "Where the asymmetry is near 1, Vzz's sign and axis say little."]}, "run_times": {"this_property": ["Our DFT code, r²SCAN single point with electric field gradients (11 atoms, 1,024 k-points): 10 s on 16 vCPUs (AMD EPYC).", "Our DFT code, r²SCAN single point with electric field gradients (11 atoms, 504 k-points): 32 s on 4 vCPUs (Intel Xeon).", "Our DFT code, r²SCAN single point (11 atoms, 504 k-points): 52 s on 4 vCPUs (Intel Xeon).", "Together these used 8.3 vCPU-minutes."]}}